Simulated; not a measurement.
{"formula": "AgBS2", "space_group": "R3c", "property": "point defect", "of": {"defect": "S on B's site"}, "method": {"name": "r²SCAN supercell at one k-point, searched from several starting structures in PBEsol, corrected for its size, and set against HSE06's band edges", "program": "VASP 6.6.1, with our DFT code for the band edges and the permittivity, and pydefect 0.10.1 for the correction", "known_error": "This sort of defect wasn't checked systematically, but donors' levels deeper than 0.1 eV were 0.4 eV from measured ones on average, and anion vacancies' 0.6 eV, and localised holes were up to 0.8 eV too deep; formation energies were 0.5 eV off for Schottky and Frenkel pairs, nearly all in halides, and a like calculation of neutral oxygen vacancies was 0.8 eV off."}, "notes": ["Charges from +3 to −1 were calculated, in a supercell of 48 atoms whose images lie 10.2 Å apart. There, at one mean-value k-point, away from Γ, VASP relaxed 17 defect structures with PBEsol, and then, with r²SCAN, the best at each charge that the defect held. A relaxation stops, often at its first step in the second functional, once it is predicted to gain under 4 meV more in the first or 8 meV in the second, and that gain is counted. One that runs out of steps may have up to 50 meV left. The size correction (after Kumagai and Oba) uses a static permittivity of 5.0 to 7.4 by axis.", "The remaining notes are on the crystal's structure and ground state.", "r²SCAN puts Cu's and Ag's filled d levels too high, so such a compound's gap is typically 0.6 to 1.1 eV too narrow, and can close."], "caution": "Some of these results are doubtful; see the notes after them.", "values": {"host_band_gap_eV": 3.04, "stable_charges": [1, 0, -1], "transition_levels": [{"charges": "+1/0", "above_valence_band_eV": null, "below_conduction_band_eV": null}, {"charges": "0/-1", "above_valence_band_eV": 1.27, "below_conduction_band_eV": 1.77, "kind": "hole localised at the defect"}], "formation_energy_with_fermi_level_at_valence_band_top_eV": {"+1": 1.12, "0": 2.06, "-1": 3.33}, "formation_energy_with_fermi_level_in_mid_gap_eV": 1.81, "growth_for_these_energies": {"favours_the_defect": "most", "chemical_potentials_from_elements_at_0_K_eV": {"S": -0.18, "B": -1.01}, "in_equilibrium_with": ["solid Ag₃BS₃ (structure by analogy)", "solid BS₂"]}, "opposite_growth": {"chemical_potentials_from_elements_at_0_K_eV": {"S": -0.47, "B": -0.54}, "in_equilibrium_with": ["elemental Ag", "solid B₂S₃ from our own calculations"], "adds_to_formation_energy_eV": 0.77}, "unpaired_electrons": {"+1": 0, "0": 1, "-1": 0}}, "structure": {"cell": {"a": 15.517, "c": 7.322}, "sites": [["Ag", "18b", 0.0131, 0.4686, 0], ["B", "18b", 0.021, 0.1208, 0.6265], ["S", "18b", 0.0429, 0.2461, 0.6417], ["S", "18b", 0.131, 0.0229, 0.1217]], "relaxed_in": "r²SCAN", "starting_structure": "a guess, made by putting other elements into another crystal's structure, and relaxing or resizing it with learned potentials"}, "ground_state": {"method": "r²SCAN", "program": "our DFT code", "energy_above_hull_meV_per_atom": 0, "magnetic_order": "none"}, "notes_on_the_results": {"notes": ["Aligned by the mean electrostatic potential, HSE06's valence-band top lies 0.47 eV below r²SCAN's, and its conduction-band bottom 0.24 eV above r²SCAN's, whose gap is 2.33 eV with the supercell's settings. Unless it is said below, a deep level stays put while those edges move, so its depth changes by that edge's shift.", "The level (+1/0) isn't settled, since if the localised hole comes out too deep, it comes out too near the valence band. The crossing (+1/−1) doesn't depend on that, and lies 1.11 eV above the valence-band top. At the level (0/−1) the hole is localised on a pair of S that were 3.25 Å apart. Its energy is taken from the orbital that it empties, in the distorted cell with that orbital filled, since r²SCAN would spread it out, and moves with the valence-band top from r²SCAN to HSE06. In our tests holes that spread this far over their neighbours came out 0.2 to 0.3 eV too deep in a cell of the usual size.", "At a charge of +1, it has 3 S at 2.01 to 2.14 Å, where B had 3 S at 1.81 Å, and lies 0.5 Å off the site. At a charge of −1, it has 2 S at 2.07 Å, where B had 3 S at 1.81 Å (of which 1 S is now 3.25 Å away), and lies 1.3 Å off the site, and 2 Ag atoms have moved 0.7 to 0.8 Å off their sites. At a charge of 0 the defect has the localised hole. It is shared by two S, which close from 3.25 to 2.82 Å and hold 28% and 19% of its orbital.", "The following capture's numbers are only for information, and aren't settled, since the carrier is loosely trapped, and in GaN such a one's emission came out 0.8 eV too low. At a charge of 0 the defect can capture an electron from the conduction-band bottom, which frees 1.77 eV. The atoms then move, by 7.7 amu^½ Å in mass-weighted distance, and give 0.47 eV to phonons, so the emission peaks at 1.29 eV. Of that relaxation, 0.05 eV is the correction for the cell's size, mostly for the ions' polarisation beyond it. The motion and its forces are only those within the cell. By the forces that set off that motion, the phonons' mean energy is 30 meV, and so the Huang–Rhys factor is 16. That makes the band 0.28 eV wide at half its height in the cold, and 0.39 eV at 300 K. The two states' parabolas cross 0.88 eV up, which is the classical barrier to capture without light. Any error in HSE06's gap passes into these energies.", "At a charge of −1 at least one starting structure didn't settle, or rearranged the whole cell, and is left out.", "These numbers aren't settled, and are only for information. Counted from the valence-band top, the runs put the level (+1/0) at 0.94 eV.", "The charge 0 is stable by only 0.17 eV, which is within this method's error, so it may not be stable at all. Only the nearest neighbours are listed, so longer bonds may be left out. HSE06 often makes so wide a gap too narrow, by a few tenths of an eV or, in the widest, by over 2 eV, so levels may lie further from one edge or both than is given, and one just inside the true gap may be missed. The edges' error also passes into the formation energies of charged states, and of those with a shallow or localised carrier.", "The remaining notes are on the crystal's structure and ground state.", "Only estimates put some other structures of this formula higher, so one may still be lower. They rest partly on stored DFT results in our DFT code's r²SCAN+rVV10, shifted by a fit to the scale of our DFT code's r²SCAN, and partly on a structure that a learned potential relaxed, and DFT didn't."]}, "run_times": {"this_property": ["Our DFT code, r²SCAN single point (24 atoms, 28 k-points): 29 s on 4 vCPUs (Intel Xeon).", "Our DFT code, HSE06 single point with band energies (24 atoms, 28 k-points, bands at 2 k-points): 3.8 min on 16 vCPUs (AMD EPYC).", "Our DFT code, r²SCAN single point with band energies (24 atoms, 54 k-points, bands at 4 k-points): 52 s on 4 vCPUs (Intel Xeon).", "Our DFT code, r²SCAN DFPT Γ-point phonons, permittivity and Born charges with their ground state (24 atoms, 32 k-points, further k-points of its own for the field's response): 95 s on 16 vCPUs (AMD EPYC).", "pydefect, finite-size charge corrections, 21 runs: 2 to 3 s each on 4 vCPUs (Intel Xeon), summing to 45 s.", "Its runs, timed or not, include those on the perfect crystal, and any on an element, but not those behind its hull of competing phases."]}}